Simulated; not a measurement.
{"formula": "AgSb2S4", "space_group": "C2/c", "property": "band gap", "method": {"name": "HSE06, without phonons or spin–orbit coupling, but for the values that name the coupling", "program": "dft", "known_error": "In our tests HSE06 closed several narrow gaps, of up to 0.3 eV, and an optical one of 0.75 eV. A zero can also be false where the real crystal has a lower symmetry."}, "notes": ["The calculation keeps the crystal's symmetry, so it could miss a gap that needs orbitals or charges to order, or atoms to pair."], "structure": {"cell": {"a": 13.497, "b": 7.881, "c": 13.573, "beta": 108.96}, "sites": [["Ag", "8f", 0.1862, 0.2433, 0.3122], ["Sb", "4a", 0, 0, 0], ["Sb", "4b", 0, 0.5, 0], ["Sb", "4c", 0.25, 0.25, 0], ["Sb", "4e", 0, 0.7432, 0.25], ["S", "8f", 0.1161, 0.2635, 0.6172], ["S", "8f", 0.1171, 0.0242, 0.8679], ["S", "8f", 0.1161, 0.2635, 0.1167], ["S", "8f", 0.1255, 0.4925, 0.3928]], "relaxed_in": "r²SCAN", "starting_structure": "a calculated one from the Alexandria database"}, "values": {"band_gap_eV": 0.0, "band_gap_with_spin_orbit_eV": 0.0}, "ground_state": {"method": "r²SCAN", "program": "dft", "energy_above_hull_meV_per_atom": 81, "band_gap_eV": 0.0, "band_gap_with_spin_orbit_eV": 0.0, "magnetic_order": "none"}, "notes_on_the_results": {"notes": ["When HSE06 is made self-consistent with spin–orbit coupling, there is still no gap.", "The remaining notes are on the crystal's structure and ground state.", "The ground state's Fermi level lies about 0.6 eV below a gap of about 0.7 eV, with 4 holes between them for every 28 atoms."]}, "run_times": {"this_property": ["HSE06 single point with band energies (28 atoms, 18 k-points, bands at 6 k-points): 66 s on 32 vCPUs (AMD EPYC).", "HSE06 single point (28 atoms, 18 k-points): 37 s on 32 vCPUs (AMD EPYC).", "r²SCAN+SOC single point with band energies (28 atoms, 48 k-points, with a search for the band edges over many further k-points): 51 s on 16 vCPUs (AMD EPYC).", "HSE06+SOC single point with band energies (28 atoms, 18 k-points, bands at 3 k-points): 18 min on 8 vCPUs (AMD EPYC).", "Together these used 3.6 vCPU-hours."]}}